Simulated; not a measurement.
{"formula": "MnZn2", "space_group": "P-62m", "property": "altermagnetism and spin splitting", "method": {"name": "r²SCAN", "program": "dft", "known_error": "Its classing of a given order agreed with a second analysis for all 137 antiferromagnets in our tests, so it is as sure as the calculated order and structure."}, "notes": ["These values belong to the calculated collinear order, which may well not be the real one, and another order would have others.", "The remaining notes are on the crystal's structure and ground state.", "A non-collinear magnetic order, of which none was calculated, may be lower.", "r²SCAN can give a metal moments that are too large, or that the real one lacks, and can choose the wrong order.", "r²SCAN's large moments on Mn made several metals' volumes over 5% too large in our tests."], "caution": "The crystal's structure or ground state is in some doubt; see the notes after the results.", "values": {"is_altermagnet": false, "largest_spin_moment_within_a_sphere_μB": 3.77}, "structure": {"cell": {"a": 7.32, "c": 2.743}, "sites": [["Mn", "3f", 0.3577, 0, 0], ["Zn", "1a", 0, 0, 0], ["Zn", "2d", "1/3", "2/3", 0.5], ["Zn", "3g", 0.692, 0, 0.5]], "relaxed_in": "r²SCAN", "starting_structure": "a calculated one from the Alexandria database"}, "ground_state": {"method": "r²SCAN", "program": "dft", "energy_above_hull_meV_per_atom": 5, "magnetic_order": "antiferromagnetic"}, "notes_on_the_results": {"notes": ["In the calculated order, spins are opposed in all of the Mn–Mn pairs at 2.74 Å. The real crystal's pattern can be another.", "It isn't an altermagnet, since a translation takes one spin's atoms to the other's, which makes the two spins' bands the same at every k-point. None of the orders that were searched is one.", "The remaining notes are on the crystal's structure and ground state.", "Another structure of this formula, one built by analogy with a form of MnBe₂, in space group P6_3/mmc, lies 5 meV per atom below the crystal.", "Against the structure on which the magnetic orders were first compared, the lowest one's relaxation strains the crystal by up to 1.8% and shifts atoms by up to 0.06 Å."]}}